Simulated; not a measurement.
{"formula": "HfTiSb", "space_group": "Pnma", "property": "Bader charges", "method": {"name": "r²SCAN, with Bader's analysis of the density", "program": "our DFT code", "known_error": "In our tests on over 100 crystals, our DFT code's and VASP's mean charges of an element differed by 0.01 e in the median, and by about 0.3 e at most, in perchlorates, where our DFT code's match a calculation with all the electrons."}, "notes": ["A Bader charge is not an oxidation state: in a salt it's usually smaller, and in an alloy it also counts how the atoms share the space.", "Our own script averages the atoms' charges, and gives any maximum of the density on a bond between two like atoms of a non-metal or metalloid to those atoms.", "Electrons between the atoms, as in an electride, count as an atom's unless the density has a maximum there.", "The values leave out spin–orbit coupling."], "caution": "The crystal's structure or ground state is in some doubt; see the notes after the results.", "values": {"mean_charges_e": {"Hf": 1.11, "Ti": 0.81, "Sb": -1.92}, "mean_basin_volumes_Å3": {"Hf": 17.7, "Ti": 13.6, "Sb": 29.2}}, "structure": {"cell": {"a": 7.215, "b": 3.8, "c": 8.833}, "sites": [["Hf", "4c", 0.0547, 0.25, 0.16], ["Ti", "4c", 0.1284, 0.25, 0.5584], ["Sb", "4c", 0.2501, 0.25, 0.8566]], "relaxed_in": "r²SCAN", "starting_structure": "a calculated one from the Open Quantum Materials Database"}, "ground_state": {"method": "r²SCAN", "program": "our DFT code", "energy_above_hull_meV_per_atom": 0, "magnetic_order": "antiferromagnetic"}, "notes_on_the_results": {"notes": ["The remaining notes are on the crystal's structure and ground state.", "DFT often gives a metal weak moments that the real one lacks, so this one's may not be real.", "In its magnetic order, a distortion shifts atoms by up to 0.02 Å, which is averaged out in the structure that is given."]}, "run_times": {"this_property": ["Our DFT code, r²SCAN single point with Bader charges (24 atoms, 200 k-points, spin-polarised): 3.2 min on 16 vCPUs (AMD EPYC)."]}}